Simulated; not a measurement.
{"formula": "Cs2Rb3Br5", "space_group": "C2/m", "property": "point defect", "of": {"defect": "Br vacancy", "site": ["Br", "2d", 0, 0.5, 0.5]}, "method": {"name": "r²SCAN+rVV10 supercell at one k-point, searched from several starting structures in PBEsol, corrected for its size, and set against HSE06's band edges", "program": "VASP 6.6.1, with our DFT code for the band edges and the permittivity, and pydefect 0.10.1 for the correction", "known_error": "Seven anion vacancies' levels were 0.6 eV from measured ones on average; formation energies were 0.5 eV off for Schottky and Frenkel pairs, nearly all in halides, and a like calculation of neutral oxygen vacancies was 0.8 eV off."}, "notes": ["Charges from +1 to −1 were calculated, in a supercell of 50 atoms whose images lie 12.7 Å apart. There, at one mean-value k-point, away from Γ, VASP relaxed nine defect structures with PBEsol, and then, with r²SCAN+rVV10, the best at each charge that the defect held. A relaxation stops, often at its first step in the second functional, once it is predicted to gain under 4 meV more in the first or 8 meV in the second, and that gain is counted. One that runs out of steps may have up to 50 meV left. The size correction (after Kumagai and Oba) uses a static permittivity of 4.7 to 5.9 by axis. Of three sites it is on the one that is lowest at a charge of +1, by 0.45 and 0.70 eV in PBEsol. Its other charges were started only there, and on another site its levels may differ.", "The remaining notes are on the crystal's structure and ground state.", "The gap of a halide in r²SCAN+rVV10 is typically 25 to 35% too narrow, by our tests."], "caution": "Some of these results are doubtful; see the notes after them.", "structure": {"cell": {"a": 17.857, "b": 4.737, "c": 12.73, "beta": 126.7}, "sites": [["Cs", "4i", 0.17, 0, 0.7689], ["Rb", "2a", 0, 0, 0], ["Rb", "4i", 0.3864, 0, 0.6265], ["Br", "2d", 0, 0.5, 0.5], ["Br", "4i", 0.2076, 0, 0.3034], ["Br", "4i", 0.4027, 0, 0.0834]], "relaxed_in": "r²SCAN+rVV10", "starting_structure": "a calculated one from the Alexandria database"}, "values": {"host_band_gap_eV": 5.2, "stable_charges": [1, 0], "transition_levels": [{"charges": "+1/0", "above_valence_band_eV": 4.62, "below_conduction_band_eV": 0.58}], "formation_energy_with_fermi_level_at_valence_band_top_eV": {"+1": -4.54, "0": 0.08, "-1": 5.31}, "formation_energy_with_fermi_level_in_mid_gap_eV": -1.94, "growth_for_these_energies": {"favours_the_defect": "most", "chemical_potentials_from_elements_at_0_K_eV": {"Br": -3.97}, "in_equilibrium_with": ["the phases into which the crystal would decompose, in its place", "elemental Rb", "solid RbBr from the Materials Project"]}, "opposite_growth": {"chemical_potentials_from_elements_at_0_K_eV": {"Br": -1.08}, "in_equilibrium_with": ["the phases into which the crystal would decompose, in its place", "Br₂ gas at 1000 K and 1 bar"], "adds_to_formation_energy_eV": 2.89}, "unpaired_electrons": {"+1": 0, "0": 1}, "capture_of_a_carrier": {"charge_before": 0, "captures": "hole", "zero_phonon_line_eV": 4.62, "relaxation_energy_eV": 1.05, "mean_phonon_energy_meV": null, "huang_rhys_factor": null, "classical_barrier_to_nonradiative_capture_eV": null, "emission_peak_if_radiative_eV": 3.57, "emission_width_at_300_K_eV": 0.55}}, "ground_state": {"method": "r²SCAN+rVV10", "program": "our DFT code", "energy_above_hull_meV_per_atom": 54, "magnetic_order": "none"}, "notes_on_the_results": {"notes": ["Aligned by the mean electrostatic potential, HSE06's valence-band top lies 0.46 eV below r²SCAN+rVV10's, and its conduction-band bottom 0.27 eV above r²SCAN+rVV10's, whose gap is 4.47 eV with the supercell's settings. Unless it is said below, a deep level stays put while those edges move, so its depth changes by that edge's shift.", "No negative state was found to be stable in the gap (though the crossing (0/−1) lies only 0.04 eV inside the conduction band).", "At a charge of +1, one Br atom nearby moves 2.2 Å, to lie between two empty sites, and then has 2 Cs at 3.43 Å and 4 Rb at 3.57 to 3.68 Å, while one other Br atom moves 2.2 Å towards the site. At a charge of 0, with one unpaired electron and 55% of the atoms' spin on two Rb, its 2 nearest Rb (at first 3.26 Å away) move about 0.3 Å inwards, and its 4 nearest Cs (at first 3.76 Å away) move about 0.15 Å outwards.", "These energies put the crystal 54 meV per atom above its competing phases of other formulas, so it is taken as level with them, which narrows the chemical potentials' range or fixes them.", "At a charge of 0 the defect can capture a hole from the valence-band top, which frees 4.62 eV. The atoms then rearrange, by 32.5 amu^½ Å in mass-weighted distance, and give 1.05 eV to phonons, so the emission peaks at 3.57 eV. Of that relaxation, 0.40 eV is the correction for the cell's size, mostly for the ions' polarisation beyond it. The motion and its forces are only those within the cell. An atom moves by 1.5 Å or more, so that distance is too long if a like site lies nearer. By the forces that set off that motion, the phonons' mean energy is 7 meV, and so the Huang–Rhys factor is 158. That makes the band 0.20 eV wide at half its height in the cold, and 0.55 eV at 300 K. The two states' parabolas cross 3.0 eV up, which is the classical barrier to capture without light. Any error in HSE06's gap passes into these energies. One pair of parabolas doesn't describe so long a move, so the phonons' energy, the Huang–Rhys factor and the barrier can't be trusted. The hole is taken from its band's edge, though by this method it first traps itself in this crystal, by 0.93 eV, which would lower the zero-phonon line by as much. In our tests in GaN, this method's emission peaks were 0.15 to 0.9 eV too low.", "Br₂ is taken as no richer than at 1000 K and 1 bar, and all else is at 0 K. With the Fermi level less than 4.54 eV above the valence-band top its energy is below zero, so it would form until it had pushed the Fermi level back. No growth is in equilibrium with so unstable a crystal. Its own atoms' chemical potentials are on average 0.05 eV higher than those that are used, and one element's may be many times that, which would shift the formation energies, but not the levels.", "Only the nearest neighbours are listed, so longer bonds may be left out. HSE06 often makes so wide a gap too narrow, by a few tenths of an eV or, in the widest, by over 2 eV, so levels may lie further from one edge or both than is given, and one just inside the true gap may be missed. The edges' error also passes into the formation energies of charged states, and of those with a shallow or localised carrier."]}, "run_times": {"this_property": ["Our DFT code, r²SCAN single point, 2 runs (10 atoms): 9 s (24 k-points) and 19 s (108 k-points) on 4 vCPUs (Intel Xeon).", "Our DFT code, r²SCAN single point with band energies (10 atoms, 24 k-points, bands at 74 k-points): 11 s on 16 vCPUs (Intel Xeon).", "Our DFT code, r²SCAN single point with band energies, 2 runs (10 atoms): 12 s (24 k-points, bands at 5 k-points) and 12 s (54 k-points, bands at 4 k-points) on 4 vCPUs (Intel Xeon).", "Our DFT code, HSE06 single point (10 atoms, 24 k-points): 62 s on 16 vCPUs (Intel Xeon).", "Our DFT code, r²SCAN DFPT Γ-point phonons, permittivity and Born charges with their ground state (10 atoms, 24 k-points, further k-points of its own for the field's response): 27 s on 16 vCPUs (Intel Xeon).", "pydefect, finite-size charge corrections, 10 runs: 2 to 3 s each on 4 vCPUs (AMD EPYC), summing to 23 s.", "Its runs, timed or not, include those on the perfect crystal, and any on an element, but not those behind its hull of competing phases."]}}